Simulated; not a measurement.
{"formula": "Ta2RuPt6", "space_group": "C2/m", "property": "optical response and colour of a metal", "method": {"name": "r²SCAN", "program": "dft", "known_error": "In our tests on 21 metals, its reflectance near 633 nm missed the measured one by 4 percentage points in the median, but by 19 to 28 in copper, TiN and AuAl₂, and in an earlier test by 38 in VN."}, "notes": ["The spectrum is that of independent particles, without local fields or spin–orbit coupling. The free electrons' damping isn't calculated, but taken as 0.1 eV. The transitions between bands are smeared by 0.1 eV, and their lifetimes, which would smooth peaks and dips, are left out.", "A reflectance is a flat surface's at normal incidence, and the colour is that of its mirror reflection in daylight. They and ε are means over polarisations. The film is free-standing and has that mean ε, and the sunlight is AM1.5G. The sphere is far smaller than the wavelength, and a value for a range is a mean over photon energy. The dip is the lowest clear local minimum from 390 to 750 nm, and its place is only rough.", "The lowest plasmon is taken as the first energy at which ε₁ rises through zero with an ε₂ under 2, or under 5 if that zero is sharp. The strongest peak of energy loss can lie far higher. Over 8 eV ε₁ often grazes zero, so the plasmon can be many eV wide, and another zero could have counted. Its energy hasn't been tested against measurement."], "structure": {"cell": {"a": 12.034, "b": 3.886, "c": 6.279, "beta": 108.78}, "sites": [["Ta", "4i", 0.4421, 0, 0.6824], ["Ru", "2a", 0, 0, 0], ["Pt", "4i", 0.1027, 0, 0.6668], ["Pt", "4i", 0.2176, 0, 0.3374], ["Pt", "4i", 0.3359, 0, 0.9938]], "relaxed_in": "r²SCAN", "starting_structure": "a calculated one from the Alexandria database"}, "values": {"unscreened_plasma_energy_of_free_electrons_eV": 3.63, "least_unscreened_plasma_energy_over_polarisations_eV": 3.37, "polarisation_of_plasmon_and_onset": "in the direction in which the crystal conducts best", "lowest_plasmon_eV": 13.2, "interband_onset_eV": null, "reflectance_percent": {"450 nm": 56, "550 nm": 56, "633 nm": 60, "650 nm": 61}, "permittivity_at_633_nm": {"ε1": -0.24, "ε2": 29}, "dip_in_reflectance": {"wavelength_nm": 540, "reflectance_percent": 55}, "interband_ε2": {"0.5 eV": 87, "0.75 eV": 56, "1 eV": 49, "1.25 eV": 43, "1.5 eV": 39, "2 eV": 27, "3 eV": 27, "5 eV": 11}, "plasmonic_quality_−ε1/ε2_at_633_nm": 0.01, "colour_CIELAB": {"L*": 80, "a*": 2, "b*": 0, "C*": 2}, "sunlight_absorbed_by_an_opaque_piece_percent": 38, "daylight_through_a_10_nm_film_percent": 16, "width_of_hyperbolic_range_eV": 0.0, "absorption_of_a_small_sphere_in_water_um2_per_um3": {"400 to 700 nm": 9.2, "700 to 1350 nm": 3.4}, "mean_interband_ε2_from_800_to_2500_nm": 51}, "ground_state": {"method": "r²SCAN", "program": "dft", "energy_above_hull_meV_per_atom": 70, "magnetic_order": "none"}, "notes_on_the_results": {"notes": ["The free electrons' plasma energy is 3.63 eV (3.8 along b, 3.7 at 24° from a and 3.4 at 43° from c). The plasmon is given for light polarised in the direction in which the crystal conducts best. That polarisation's ε₁ first rises through zero at 0.70 eV, but with an ε₂ of 56 that is too damped to count as a plasmon. The lowest zero that is sharp, or has little loss, is the plasmon at 13.20 eV.", "For light polarised in the direction in which the crystal conducts best, the ε₂ of the transitions between bands is already over 1 at 0.3 eV, the lowest energy that is looked at, so no onset is given. A clear window, in which it stays under 1 just above the plasmon, is looked for only where the plasmon lies under 5 eV.", "At 633 nm, by axis, ε is −9.9 + 31i at 26° from c, 3.0 + 28i at 44° from a and 6.2 + 27i along b. Depending on the polarisation, the reflectance runs from 56 to 65%, a contrast of 10 points by the unrounded values.", "The absorption of a small sphere of it in water has no strong, clear peak between 0.5 and 5 eV, but rises to 48 μm² per μm³ by 5 eV. The sphere's plasmon needs ε₁ near −3.5 and a small ε₂.", "From 1.26 eV to 3.40 eV, ε₁ is negative for one polarisation and positive for another, and that is the widest of several such stretches. But to count as hyperbolic it has to be larger in size than ε₂ in both, and no such range is 0.05 eV wide. Within that stretch it comes nearest at 2.97 eV, where ε is −7.2 + 24i along c and 8.0 + 27i perpendicular to the bc plane."]}, "run_times": {"this_property": ["r²SCAN single point with independent-particle optics (9 atoms, 480 k-points, 240-point k-mesh for the optics, 164 bands, k·p interpolation between the k-points): 2.3 min on 4 vCPUs (Intel Xeon)."]}}